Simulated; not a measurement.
{"formula": "Mn2FeO4", "space_group": "C2/c", "property": "relaxed structure and formation energy", "method": {"name": "r²SCAN+U (U = 1.7 eV on Mn and 2.5 eV on Fe)", "program": "dft", "known_error": "On oxides and halides with a U in our tests, it missed measured formation enthalpies by 0.03 eV per atom and volumes by 1% on average. Its competing phases and elements may have used any of our builds. Put on one zero, their energies agreed within 0.13 meV per atom in nine of ten, but about one magnetic run in fifty ended in another state."}, "notes": ["The hull is built from a list of measured and predicted phases of these elements, in the same method. Most of those were relaxed by a learned potential and then loosely by DFT, which in a few left the potential's cell as it was.", "The energies of the metals with a U, and of O₂, F₂ and Cl₂, each have a shift that is fitted to measured formation enthalpies.", "A label such as Mn1 counts that element's sites, in the structure's order.", "The formation energy is relative to Mn's fitted energy, Fe's fitted energy and O₂'s fitted energy.", "In our tests on oxides, the gap in r²SCAN with a U missed measured ones by 0.5 eV on average, and was about as often too wide as too narrow.", "r²SCAN+U can choose the wrong magnetic order, or give one to a crystal that really has none.", "With a U, an order of the d orbitals can distort a crystal far more than it really does."], "caution": "Some of these results are doubtful; see the notes after them.", "values": {"formation_energy_eV_per_atom": -1.936, "energy_above_hull_meV_per_atom": 8, "band_gap_eV": 1.0, "gap_is_direct": false, "least_direct_gap_eV": 1.11, "density_g_per_cm3": 4.87, "volume_Å3_per_atom": 11.19, "magnetic_order": "ferrimagnetic", "kind_of_order_is_decided_in_this_method": false, "net_moment_μB_per_formula_unit": 4.0, "dimensions_of_bonding": 3, "is_polar": false, "nearest_neighbours_Å": {"Mn–O": 1.94, "Fe–O": 2.0}, "neighbours": {"Mn1": "6 O (2 at 1.94, 2 at 1.96 and 2 at 2.25 Å) [MnO₆ octahedron, uneven bonds, angles 83 to 97°]", "Mn2": "4 O (2 at 2.02 and 2 at 2.04 Å) [MnO₄ tetrahedron, angles 107 to 113°]", "Fe": "6 O (2 at 2.00, 2 at 2.05 and 2 at 2.08 Å) [FeO₆ octahedron, angles 82 to 98°]", "O1": "3 Mn (1 at 1.94, 1 at 2.02 and 1 at 2.25 Å) and 1 Fe at 2.00 Å", "O2": "2 Mn at 1.96 and 2.04 Å and 2 Fe at 2.05 and 2.08 Å"}, "shortest_distances_of_other_pairs_Å": {"Mn–Fe": 2.96, "Fe–Fe": 3.03, "Mn–Mn": 3.09}, "lowest_mixture_of_other_formulas": [{"formula": "Mn3O4", "space_group": "I4_1/amd", "share_of_atoms": 0.5, "formation_energy_eV_per_atom": -2.061}, {"formula": "MnFe2O4", "space_group": "Fd-3m", "share_of_atoms": 0.5, "formation_energy_eV_per_atom": -1.826}], "energy_above_that_mixture_meV_per_atom": 8}, "measured": ["Measured on FeMn2O4 (spinel): saturation moment per atom 0.221 μB."], "structure": {"cell": {"a": 8.391, "b": 8.356, "c": 6.07, "beta": 132.62}, "sites": [["Mn", "4c", 0.25, 0.25, 0], ["Mn", "4e", 0, 0.3821, 0.25], ["Fe", "4a", 0, 0, 0], ["O", "8f", 0.0192, 0.2384, 0.0004], ["O", "8f", 0.2251, 0.0161, 0.9638]], "relaxed_in": "r²SCAN+U (U = 1.7 eV on Mn and 2.5 eV on Fe)", "before_relaxation": {"source": "a calculated one from the Materials Project", "space_group": "Imma", "cell": {"a": 6.167, "b": 6.253, "c": 8.432}, "sites": [["Mn", "4a", 0, 0, 0], ["Mn", "4e", 0, 0.25, 0.6297], ["Fe", "4c", 0.25, 0.25, 0.25], ["O", "8h", 0, 0.0252, 0.2333], ["O", "8i", 0.232, 0.25, 0.0126]]}}, "notes_on_the_results": {"notes": ["A learned potential took the relaxation's first steps, and DFT finished it.", "Another order lies too close to the ground state for the kind of order to be decided.", "Through its 6 O, Mn1 shares edges with 2 Mn and 4 Fe, and corners with 6 Mn (Mn–O–Mn 118 to 124°). Through its 4 O, Mn2 shares corners with 6 Mn (Mn–O–Mn 118 to 124°) and 6 Fe. Through its 6 O, Fe shares edges with 4 Mn and 2 Fe, and corners with 6 Mn.", "Occupations of the d shells' natural orbitals, out of 1 for each spin, with U = 2.5 eV on Fe and 1.7 eV on Mn: Mn1, majority 1.00, 0.99 × 2, 0.98, 0.51 and minority 0.23, 0.14, 0.07, 0.06, 0.05; Mn2, majority 0.99 × 2, 0.98, 0.97 × 2 and minority 0.08 × 2, 0.07, 0.04 × 2; Fe, majority 1.00 × 3, 0.99 × 2 and minority 0.27 × 2, 0.11, 0.10, 0.08.", "The electrons with a U may settle in several states, and this is the lowest that a search found in this cell. The orbitals with a U have less symmetry than the starting structure, and the atoms were free to follow.", "The band gap is indirect, from a point near k = (0.66, 0.02, −0.54) to a point near k = (0.9, 0.05, −0.23). Both edges of the gap belong to the majority spin. The least direct gap within one spin lies at a point near k = (0.99, 0.05, −0.71). Here k is in the reciprocal axes of the conventional cell.", "The search for its ground state included starts in which octahedra of Mn had been given a Jahn–Teller distortion, and the lowest state came from those. Other distortions weren't searched for, so the crystal may be unstable against one.", "Its competing phases had fewer starts in their searches, so one with Mn may have a lower state too, which would raise the energy above the hull."]}, "run_times": {"relaxation_and_ground_state": ["The learned potential PET-OMat, first guess at the structure, which DFT may not use (14 atoms): 8 s on 4 vCPUs (Intel Xeon).", "r²SCAN+U single point, 15 runs (14 atoms, spin-polarised): from 6 s (45 k-points, light settings) to 30 s (192 k-points, light settings) on 4 vCPUs (AMD EPYC), summing to 4.6 min.", "r²SCAN+U single point, 14 runs (spin-polarised): from 8 s (14 atoms, 192 k-points, light settings) to 28 s (28 atoms, 96 k-points, light settings) on 16 vCPUs (AMD EPYC), summing to 3.7 min.", "r²SCAN+U search for the lowest filling of the orbitals, 4 runs (14 atoms, 16 k-points, spin-polarised, light settings): 8 s to 4.0 min each on 4 vCPUs, summing to 5.2 min.", "r²SCAN+U search for the lowest filling of the orbitals (14 atoms, 16 k-points, spin-polarised, light settings): 13 s on 16 vCPUs (Intel Xeon).", "r²SCAN+U relaxation, 3 runs (14 atoms, spin-polarised): from 13 s (6×6×6 k-mesh, 6 steps) to 35 s (288 k-points, 7 steps) on 16 vCPUs (AMD EPYC), summing to 66 s.", "r²SCAN+U single point, 34 runs (spin-polarised): from 5 s (14 atoms, 36 k-points, light settings) to 52 s (14 atoms, 245 k-points) on 16 vCPUs (Intel Xeon), summing to 9.6 min.", "r²SCAN+U single point (14 atoms, 60 k-points, spin-polarised): 15 s on 4 vCPUs (Intel Xeon).", "r²SCAN+U relaxation, 5 runs (14 atoms, spin-polarised): from 14 s (60 k-points, 9 steps) to 46 s (5×5×5 k-mesh, 10 steps) on 16 vCPUs (Intel Xeon), summing to 2.5 min.", "r²SCAN+U single point with band energies, 3 runs (14 atoms, 245 k-points, spin-polarised): from 15 s (bands at 45 k-points) to 36 s (bands at 137 k-points) on 16 vCPUs (Intel Xeon), summing to 68 s.", "Together these used 5.6 vCPU-hours."]}}